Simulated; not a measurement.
{"formula": "ZrW2Mn9", "space_group": "R-3m", "property": "a calculation that gave no result", "of": {"calculation": "magnetocrystalline anisotropy", "settings": {"functional": "r2SCAN", "self-consistent": false}}, "method": {"name": "magnetocrystalline anisotropy, for the crystal as relaxed in r²SCAN", "program": "dft"}, "notes": ["The remaining notes are on the crystal's structure and ground state.", "r²SCAN can give a metal moments that are too large, or that the real one lacks, and can choose the wrong order.", "r²SCAN's large moments on Mn made several metals' volumes over 5% too large in our tests."], "caution": "The crystal's structure or ground state is in some doubt; see the notes after the results.", "structure": {"cell": {"a": 4.918, "c": 23.913}, "sites": [["Zr", "3a", 0, 0, 0], ["W", "6c", 0, 0, 0.1438], ["Mn", "3b", 0, 0, 0.5], ["Mn", "6c", 0, 0, 0.3374], ["Mn", "18h", 0.1614, 0.8386, 0.246]], "relaxed_in": "r²SCAN", "starting_structure": "a calculated one from the Alexandria database"}, "ground_state": {"method": "r²SCAN", "program": "dft", "energy_above_hull_meV_per_atom": 158, "magnetic_order": "antiferromagnetic"}, "notes_on_the_results": {"notes": ["The anisotropy is not settled, since the spins' response to spin–orbit coupling comes out unstable. An unstable response may be the method's fault, or the calculated collinear order may be no minimum.", "The remaining notes are on the crystal's structure and ground state.", "In its magnetic order, a distortion strains the crystal by up to 0.9% and shifts atoms by up to 0.07 Å, which is averaged out in the structure that is given."]}, "run_times": {"this_calculation": ["r²SCAN single point with force-theorem magnetic anisotropy, stopped by an error, 3 runs (24 atoms, 128 k-points, spin-polarised): 3.8 to 6.1 min each on 16 vCPUs (Intel Xeon), summing to 14 min."]}}